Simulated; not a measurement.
{"material": "amorphous SiO₂/largely crystalline HfO₂ with an oxide layer of 75% Li and 25% Na", "family": "dipole layers between amorphous silica and largely crystalline hafnia", "design": {"dopant": "Li", "codopant": "Na", "share": 25}, "added_cations_1e14_per_cm2": {"Li": 5.44, "Na": 1.81}, "method": "Learned potentials made this structure. NEP89 quenched the two films, and PET-MAD relaxed them, and then, with every mass set to 25 u, melted the middle of the stack at 5000 K, held it at 3200 K for 4.5 ps, cooled it to 1400 K in 9 ps and then to 100 K, and relaxed it. r²SCAN at 500 eV (PAW, Γ point, dipole correction) then relaxed it for up to 12 steps, towards 0.12 eV/Å. Atoms tagged 0 stayed where the potentials put them, and those tagged 2 moved as one body. The undoped stacks' and crystalline oxides' values were calculated beforehand in the DFT code, with the same PAW files. A threshold shift is the vacuum step of a blank, which is the same stack with a layer of HfO₂, less this stack's.", "check_against_measurements": "This method missed its check: for six elements, differences between mean shifts were 0.32 V off, where 0.25 was allowed and predicting no change gives 0.44. That supports a large change's direction, and not its size. The other quantities are unchecked. No measured shift was compared for Li. No measured shift was compared for Na.", "limits": "There is no silicon channel, gate metal or fixed charge, and the layer was put at the interface by hand. The potentials have no explicit long-range electrostatics. PET-MAD's energies favour large dipoles more than r²SCAN's do, so it probably exaggerates differences between layers. The slab's free faces can set its gap. The melt's height is fixed by an assumed volume for each oxide, which the added thickness mostly repeats.", "note": "This is one small glass. Its step scatters from glass to glass by 0.6 to 1.2 V, depending on the layer, so only the mean of many is a prediction. A state's shares are as the DFT code divides it among the atoms, and another division would give other shares.", "zero_of_the_shifts": "The blank only adds HfO₂ to HfO₂, which should shift nothing, yet its vacuum step lies 0.26 ± 0.05 V from that of the stack with no layer, for an unknown cause. So the zero of these shifts is unsure by about that much, and those from the blank were mostly more negative than the measured ones.", "threshold_shift_of_all_cells_V": {"mean": -1.028, "standard_error": 0.078, "cells": 127, "mean_from_the_stack_with_no_layer": -0.762}, "r2SCAN": {"vacuum_step_hafnia_less_silica_eV": 0.26, "slab_gap_eV": 3.939, "highest_filled_state_shares": {"Si": 0.0, "O": 0.93, "Hf": 0.05, "Na": 0.0, "Li": 0.02}, "lowest_empty_state_shares": {"Si": 0.25, "O": 0.68, "Hf": 0.01, "Na": 0.01, "Li": 0.05}, "threshold_shift_V": -1.678, "largest_force_left_eV_per_angstrom": 0.098, "dopants": {"Li": {"effective_coordination_number": 3.57, "oxygen_bond_angstrom": 1.958, "share_of_its_oxygens_on_Si": 0.6, "share_of_its_oxygens_on_Hf": 0.6}, "Na": {"effective_coordination_number": 3.24, "oxygen_bond_angstrom": 2.325, "share_of_its_oxygens_on_Si": 0.86, "share_of_its_oxygens_on_Hf": 0.71}}, "Si_O_Si_bridges": 43, "oxygens_on_one_Si": 10, "O_O_bonds": 0}, "structure_from_the_learned_potentials": {"cell_angstrom": [10.5, 10.5, 27.0], "elements": "Si O O Si Si Si Si O O Si Si O Si O O O O O O Si O O Si O O O O Si O Si O Si O O O O O O Si O O O Si O Si O Si Si O Si O Si Si O O Si O O O O O O O Si O Si O O O O O O O O O Hf Hf Hf O O O Hf O Hf O Hf O Hf Hf Hf O O O Hf O O Hf Hf O O Hf Hf O O O Hf O O Hf O O Hf O O O O O Hf Hf O O Hf O O Hf O O Hf Hf O O O O O O O O O O O Hf O O O Na O Li O Li Li Li O Li Li O Na", "tags": "000110000011010101110110011001011111011101001111100011011110010010101010121212222212222122112112112121211122111211212122112212222111211211211122111111111111", "positions_angstrom": [[0.76, 0.581, 5.706], [4.452, 4.374, 7.872], [8.65, 3.185, 6.595], [1.787, 4.555, 11.4], [9.702, 3.727, 10.309], [4.683, 7.5, 6.405], [5.706, 1.906, 5.798], [0.191, 9.733, 6.412], [2.17, 0.05, 5.053], [8.631, 1.666, 6.006], [7.259, 7.125, 10.638], [4.042, 7.052, 10.359], [9.533, 9.768, 7.555], [7.11, 5.118, 14.372], [4.379, 6.017, 5.792], [9.218, 4.811, 11.442], [1.183, 1.844, 6.631], [1.894, 8.411, 9.405], [1.83, 0.261, 10.646], [7.22, 2.419, 11.0], [5.341, 3.475, 5.533], [5.793, 10.192, 9.091], [6.536, 4.739, 12.904], [3.704, 10.429, 7.308], [3.813, 7.754, 7.761], [4.452, 10.167, 11.336], [8.897, 7.213, 10.696], [9.352, 4.511, 7.198], [2.787, 3.875, 5.895], [9.893, 6.285, 11.572], [4.206, 8.718, 5.415], [9.083, 0.16, 14.665], [10.269, 9.878, 9.044], [10.225, 3.479, 16.305], [3.219, 1.883, 12.136], [8.825, 2.394, 10.57], [7.197, 1.58, 5.255], [6.676, 8.609, 11.031], [3.072, 4.536, 8.864], [6.702, 5.963, 11.699], [8.646, 0.603, 7.248], [3.169, 4.4, 10.483], [1.56, 3.396, 6.842], [2.054, 3.38, 8.387], [3.09, 7.331, 9.148], [0.735, 3.413, 10.81], [10.424, 8.584, 13.1], [3.346, 0.822, 10.937], [9.184, 9.588, 13.423], [7.62, 7.162, 7.554], [9.89, 1.242, 5.012], [4.726, 0.668, 8.338], [5.957, 10.026, 10.711], [2.195, 4.397, 12.919], [8.622, 8.436, 7.551], [0.942, 9.47, 10.129], [7.033, 6.8, 9.048], [3.88, 1.417, 9.497], [0.965, 5.994, 11.184], [9.582, 4.357, 8.794], [0.354, 4.46, 6.563], [0.378, 8.905, 11.559], [4.675, 0.869, 5.078], [4.265, 4.461, 6.247], [6.815, 0.814, 11.345], [3.661, 10.243, 5.683], [2.359, 5.94, 8.584], [8.454, 5.859, 6.97], [9.866, 6.988, 13.052], [5.608, 1.663, 7.415], [6.324, 3.116, 9.947], [6.298, 7.531, 6.667], [4.869, 6.899, 16.352], [6.563, 1.622, 21.985], [7.602, 8.516, 18.284], [5.125, 1.62, 20.46], [5.938, 1.573, 16.218], [10.381, 5.116, 20.455], [6.237, 10.369, 20.173], [9.008, 5.114, 21.924], [3.712, 6.876, 19.98], [10.375, 1.62, 20.457], [5.144, 1.75, 14.349], [5.123, 8.622, 20.465], [3.71, 10.374, 19.977], [7.71, 10.369, 21.558], [8.97, 3.36, 19.972], [3.387, 6.795, 17.768], [7.713, 6.868, 21.558], [7.714, 3.365, 21.556], [9.481, 9.823, 16.017], [7.624, 5.157, 17.764], [3.752, 8.626, 21.937], [3.757, 3.018, 13.762], [4.985, 5.132, 18.287], [8.963, 6.87, 19.973], [3.291, 10.421, 17.763], [8.808, 10.186, 17.924], [1.311, 8.621, 21.985], [10.062, 5.183, 18.386], [2.46, 6.87, 21.562], [8.951, 3.522, 17.826], [6.246, 3.368, 20.164], [10.211, 1.331, 14.55], [9.971, 6.929, 16.227], [3.678, 3.487, 17.854], [0.997, 3.368, 20.164], [6.569, 5.116, 21.985], [0.974, 1.846, 16.205], [1.645, 10.412, 16.422], [7.417, 2.918, 16.579], [2.462, 3.368, 21.559], [4.922, 4.571, 12.992], [2.362, 8.602, 17.978], [0.99, 6.87, 20.172], [4.836, 8.584, 18.397], [0.988, 10.371, 20.171], [8.776, 6.869, 17.809], [2.458, 10.371, 21.561], [9.004, 8.62, 21.928], [2.115, 6.895, 16.177], [6.081, 8.68, 16.906], [3.753, 1.621, 21.934], [3.719, 3.367, 19.976], [6.161, 5.293, 16.396], [6.238, 6.871, 20.174], [1.317, 5.118, 21.985], [10.374, 8.621, 20.457], [5.13, 5.118, 20.461], [2.285, 2.598, 14.998], [4.765, 3.679, 16.077], [10.175, 8.626, 18.262], [8.96, 10.371, 19.971], [2.414, 4.982, 17.856], [4.932, 1.687, 18.137], [6.564, 8.619, 21.988], [9.806, 1.547, 18.148], [4.667, 10.199, 16.313], [1.311, 1.624, 21.986], [7.048, 0.08, 17.079], [0.896, 8.447, 16.406], [2.355, 1.899, 17.765], [3.757, 5.119, 21.93], [9.004, 1.615, 21.93], [0.859, 1.708, 12.589], [7.654, 0.891, 14.676], [6.519, 1.194, 13.294], [1.03, 8.598, 14.237], [0.793, 5.35, 16.867], [4.594, 5.62, 11.298], [6.049, 3.405, 8.302], [7.318, 7.137, 16.198], [8.616, 6.633, 14.848], [8.651, 2.762, 15.007], [7.142, 3.239, 12.452], [2.158, 6.485, 14.011]]}, "structure_after_r2SCAN": {"cell_angstrom": [10.5, 10.5, 27.0], "elements": "Si O O Si Si Si Si O O Si Si O Si O O O O O O Si O O Si O O O O Si O Si O Si O O O O O O Si O O O Si O Si O Si Si O Si O Si Si O O Si O O O O O O O Si O Si O O O O O O O O O Hf Hf Hf O O O Hf O Hf O Hf O Hf Hf Hf O O O Hf O O Hf Hf O O Hf Hf O O O Hf O O Hf O O Hf O O O O O Hf Hf O O Hf O O Hf O O Hf Hf O O O O O O O O O O O Hf O O O Na O Li O Li Li Li O Li Li O Na", "tags": "000110000011010101110110011001011111011101001111100011011110010010101010121212222212222122112112112121211122111211212122112212222111211211211122111111111111", "positions_angstrom": [[0.76, 0.581, 5.706], [4.452, 4.374, 7.872], [8.65, 3.185, 6.595], [1.812, 4.61, 11.361], [9.747, 3.716, 10.295], [4.683, 7.5, 6.405], [5.706, 1.906, 5.798], [0.191, 9.733, 6.412], [2.17, 0.05, 5.053], [8.631, 1.666, 6.006], [7.27, 7.116, 10.553], [3.904, 7.133, 10.387], [9.533, 9.768, 7.555], [7.202, 5.054, 14.143], [4.379, 6.017, 5.792], [9.235, 4.802, 11.407], [1.183, 1.844, 6.631], [1.824, 8.426, 9.199], [1.886, 0.215, 10.582], [7.307, 2.368, 10.858], [5.341, 3.475, 5.533], [5.767, 10.134, 9.034], [6.558, 4.694, 12.717], [3.704, 10.429, 7.308], [3.813, 7.754, 7.761], [4.501, 10.217, 11.332], [8.904, 7.165, 10.503], [9.352, 4.511, 7.198], [2.787, 3.875, 5.895], [9.892, 6.291, 11.445], [4.206, 8.718, 5.415], [9.046, 0.226, 14.33], [10.256, 9.96, 9.011], [10.076, 3.507, 15.903], [3.149, 1.944, 12.072], [8.932, 2.346, 10.532], [7.197, 1.58, 5.255], [6.683, 8.585, 10.975], [3.071, 4.54, 8.845], [6.715, 5.942, 11.556], [8.646, 0.603, 7.248], [3.199, 4.439, 10.45], [1.56, 3.396, 6.842], [2.054, 3.38, 8.387], [3.028, 7.342, 9.107], [0.785, 3.441, 10.787], [10.371, 8.605, 12.887], [3.365, 0.854, 10.934], [9.142, 9.638, 13.103], [7.62, 7.162, 7.554], [9.89, 1.242, 5.012], [4.726, 0.668, 8.338], [5.972, 10.004, 10.649], [2.24, 4.544, 12.873], [8.622, 8.436, 7.551], [0.96, 9.486, 10.018], [6.96, 6.787, 8.991], [3.916, 1.442, 9.491], [0.962, 6.016, 11.069], [9.582, 4.357, 8.794], [0.354, 4.46, 6.563], [0.368, 8.816, 11.356], [4.675, 0.869, 5.078], [4.265, 4.461, 6.247], [6.883, 0.78, 11.189], [3.661, 10.243, 5.683], [2.354, 5.932, 8.528], [8.454, 5.859, 6.97], [9.775, 7.033, 12.888], [5.608, 1.663, 7.415], [6.48, 3.079, 9.765], [6.298, 7.531, 6.667], [4.8, 6.906, 15.952], [6.505, 1.642, 21.579], [7.533, 8.536, 17.886], [5.067, 1.641, 20.053], [5.888, 1.558, 15.886], [10.323, 5.137, 20.049], [6.18, 10.39, 19.766], [8.95, 5.135, 21.517], [3.654, 6.897, 19.574], [10.317, 1.641, 20.05], [5.06, 1.737, 14.059], [5.065, 8.642, 20.059], [3.652, 10.394, 19.571], [7.653, 10.39, 21.151], [8.912, 3.381, 19.566], [3.326, 6.801, 17.382], [7.655, 6.889, 21.152], [7.656, 3.386, 21.149], [9.441, 9.862, 15.663], [7.55, 5.202, 17.458], [3.694, 8.646, 21.531], [3.722, 3.148, 13.749], [4.895, 5.116, 17.879], [8.905, 6.891, 19.567], [3.227, 10.421, 17.394], [8.731, 10.192, 17.548], [1.253, 8.642, 21.578], [10.002, 5.208, 17.972], [2.403, 6.891, 21.156], [8.856, 3.572, 17.448], [6.188, 3.389, 19.758], [10.19, 1.371, 14.231], [9.917, 6.972, 15.845], [3.523, 3.481, 17.436], [0.939, 3.389, 19.758], [6.511, 5.137, 21.579], [0.825, 1.841, 16.007], [1.604, 10.438, 16.066], [7.272, 2.998, 16.248], [2.404, 3.389, 21.152], [4.951, 4.593, 12.817], [2.296, 8.608, 17.628], [0.932, 6.891, 19.765], [4.772, 8.589, 17.996], [0.93, 10.392, 19.765], [8.726, 6.893, 17.425], [2.4, 10.392, 21.155], [8.946, 8.641, 21.522], [2.07, 6.919, 15.8], [6.014, 8.681, 16.515], [3.696, 1.642, 21.528], [3.661, 3.388, 19.57], [6.108, 5.3, 16.081], [6.18, 6.892, 19.768], [1.259, 5.138, 21.578], [10.317, 8.642, 20.051], [5.072, 5.138, 20.055], [2.246, 2.715, 14.982], [4.634, 3.77, 15.636], [10.105, 8.649, 17.879], [8.902, 10.392, 19.564], [2.318, 5.001, 17.478], [4.85, 1.718, 17.721], [6.506, 8.64, 21.582], [9.775, 1.571, 17.722], [4.602, 10.187, 15.933], [1.253, 1.644, 21.58], [6.987, 0.09, 16.707], [0.853, 8.468, 16.075], [2.236, 1.863, 17.554], [3.699, 5.14, 21.524], [8.946, 1.636, 21.524], [0.88, 1.684, 12.405], [7.62, 0.952, 14.35], [6.42, 1.204, 13.042], [1.031, 8.678, 13.951], [0.716, 5.369, 16.389], [4.581, 5.694, 11.246], [6.082, 3.436, 8.187], [7.253, 7.126, 15.826], [8.579, 6.571, 14.524], [8.558, 2.892, 14.628], [7.148, 3.194, 12.286], [2.577, 6.825, 13.662]]}, "run_times": ["melt and quench of 2 cells with the learned potential PET-MAD, 64 runs (156 atoms): 2,222 to 4,991 s each on 4 vCPUs (AMD EPYC, Intel Xeon).", "r²SCAN relaxation, 127 runs (156 atoms): 95 to 758 s each on 16 vCPUs (AMD EPYC, Intel Xeon).", "HSE06 single point, 4 runs (156 atoms): 324 to 595 s each on 16 vCPUs (AMD EPYC, Intel Xeon)."]}